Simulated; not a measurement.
{"formula": "Rb2CeCl8", "space_group": "C2/m", "property": "relaxed structure and formation energy", "method": {"name": "r²SCAN+rVV10", "program": "dft", "known_error": "On compounds with a large volume per atom in our tests, it missed measured formation enthalpies by 0.06 eV per atom and volumes by 1.7% on average. Its competing phases and elements may have used any of our builds. Put on one zero, their energies agreed within 0.13 meV per atom in nine of ten, but about one magnetic run in fifty ended in another state."}, "notes": ["A learned potential took the relaxation's first steps, and DFT finished it. No distortion of lower symmetry was looked for, except any that an order of spins or orbitals brings, so the crystal may be unstable against one.", "The hull is built from a list of measured and predicted phases of these elements, in the same method. Most of those were relaxed by a learned potential and then loosely by DFT, which in a few left the potential's cell as it was.", "A label such as Cl1 counts that element's sites, in the structure's order.", "The formation energy is relative to bcc Rb, fcc Ce and Cl₂ molecules.", "The gap of a halide in r²SCAN+rVV10 is typically 25 to 35% too narrow, by our tests."], "caution": "Some of these results are doubtful; see the notes after them.", "structure": {"cell": {"a": 10.148, "b": 9.109, "c": 8.286, "beta": 111.77}, "sites": [["Rb", "4i", 0.2334, 0, 0.6225], ["Ce", "2a", 0, 0, 0], ["Cl", "4i", 0.2629, 0, 0.0168], ["Cl", "4i", 0.4281, 0, 0.3738], ["Cl", "8j", 0.0647, 0.1919, 0.2566]], "relaxed_in": "r²SCAN+rVV10", "before_relaxation": {"source": "a calculated one from the Alexandria database", "space_group": "C2/m", "cell": {"a": 12.738, "b": 9.537, "c": 8.043, "beta": 118.75}, "sites": [["Rb", "4i", 0.2718, 0, 0.6485], ["Ce", "2a", 0, 0, 0], ["Cl", "4i", 0.2081, 0, 0.0003], ["Cl", "4i", 0.4225, 0, 0.3714], ["Cl", "8j", 0.0834, 0.1919, 0.27]]}}, "values": {"formation_energy_eV_per_atom": -1.929, "energy_above_hull_meV_per_atom": 50, "cohesive_energy_eV_per_atom": 3.43, "band_gap_eV": 1.47, "gap_is_direct": true, "least_direct_gap_eV": 1.47, "density_g_per_cm3": 2.78, "volume_Å3_per_atom": 32.33, "magnetic_order": "none", "dimensions_of_bonding": 3, "is_polar": false, "nearest_neighbours_Å": {"Cl–Cl": 2.06, "Ce–Cl": 2.62, "Rb–Cl": 3.17}, "neighbours": {"Rb": "9 Cl (7 at 3.17 to 3.42 and 2 at 3.93 Å)", "Ce": "6 Cl (2 at 2.62 and 4 at 2.64 Å) [CeCl₆ octahedron, angles 83 to 97°]", "Cl1": "1 Ce at 2.62 Å and 1 Rb at 3.17 Å", "Cl2": "1 Cl at 2.06 Å and 2 Rb at 3.34 and 3.42 Å", "Cl3": "1 Ce at 2.64 Å and 3 Rb (1 at 3.37, 1 at 3.40 and 1 at 3.93 Å)"}, "lowest_mixture_of_other_formulas": [{"formula": "Rb2CeCl6", "space_group": "P-3m1", "share_of_atoms": 0.818, "formation_energy_eV_per_atom": -2.372, "structure_is_by_analogy": true}, {"formula": "Cl2", "space_group": "Cmce", "share_of_atoms": 0.182, "formation_energy_eV_per_atom": -0.207, "structure_is_from": "the Materials Project"}], "energy_above_that_mixture_meV_per_atom": 50}, "notes_on_the_results": {"notes": ["The crystal's relaxation moved far from the starting structure.", "No moments survive from a start with parallel spins.", "The band gap is direct, at the zone-boundary point k = (0, 0, 0.5). The conduction bands are as low at the zone-boundary point k = (1, 0, 0), to within 0.01 eV. Here k is in the reciprocal axes of the conventional cell."]}, "run_times": {"relaxation_and_ground_state": ["The learned potential PET-MAD, first guess at the structure, which DFT may not use (11 atoms): 22 s on 4 vCPUs (AMD EPYC).", "r²SCAN+rVV10 single point (11 atoms, 24 k-points, spin-polarised): 20 s on 4 vCPUs (Intel Xeon).", "r²SCAN+rVV10 single point (11 atoms, 147 k-points): 7 s on 16 vCPUs (Intel Xeon).", "r²SCAN+rVV10 relaxation, 2 runs (11 atoms): 7 s (32 k-points, 2 steps) and 10 s (24 k-points, 10 steps) on 16 vCPUs (Intel Xeon).", "r²SCAN+rVV10 single point with band energies (11 atoms, 32 k-points, bands at 49 k-points): 10 s on 16 vCPUs (Intel Xeon).", "r²SCAN+rVV10 single point with band energies (11 atoms, 32 k-points, bands at 10 k-points): 16 s on 4 vCPUs (Intel Xeon).", "Together these used 13 vCPU-minutes."]}}